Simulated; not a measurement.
{"formula": "Ba2Nb5O9", "space_group": "P4/mmm", "property": "orbital make-up of the electronic states", "method": {"name": "r²SCAN, with Löwdin's projections of the states", "program": "our DFT code", "known_error": "In our tests on 61 crystals, our DFT code and VASP agreed within 0.05 eV on a centre and 1 point on a share nine times in ten, but another choice of orbitals often changes a share by 10 to 60% of itself, and typically moves a centre by 0.1 eV, or by 0.3 for an early metal's d and 0.7 for a metal's p."}, "notes": ["Our DFT code projects the states on free atoms' orbitals, made orthogonal by Löwdin's method, and our own script averages over energy, so counts and shares are approximate.", "A shell's centre is the mean energy of the middle 80% of its filled states, over all its element's atoms, and its marks are the means around their 10% and 90% points. Its count includes its share of the bonds, so a formally empty shell has one too.", "What a shell has below the lowest energy that is counted, as in the 2s bands of N, O and F, is left out, so its count can be short.", "Energies are from the Fermi level, and states are counted down to −12 eV, or −17 for Ba 5p. A shell may have gaps between its marks, so its centre is a mean and needn't be a level. Weight in a distant band can pull a mark far out, and the centre too.", "Densities of states are of both spins, and are converged to about 5%, except beside narrow peaks and in dips. Those at the Fermi level are averaged over about 0.1 eV, so beside a steep edge they take in its tail.", "The rest of the states lies in shells that aren't named, such as most elements' outer s, or in no orbital, as between the atoms. Most metals' empty p shells aren't projected on, so their neighbours' counts and shares take in part of that weight.", "The empty d shell of Ba is projected on for the shares, and not for the counts.", "The d shell of Ba is wide enough to take in part of the neighbours' states, so its weight at the Fermi level can be too high.", "These states are calculated without spin–orbit coupling, which would split Ba 5p."], "structure": {"cell": {"a": 4.179, "c": 12.246}, "sites": [["Ba", "2g", 0, 0, 0.1682], ["Nb", "1c", 0.5, 0.5, 0], ["Nb", "2e", 0, 0.5, 0.5], ["Nb", "2h", 0.5, 0.5, 0.337], ["O", "1b", 0, 0, 0.5], ["O", "2f", 0, 0.5, 0], ["O", "2h", 0.5, 0.5, 0.1607], ["O", "4i", 0, 0.5, 0.3273]], "relaxed_in": "r²SCAN", "starting_structure": "a measured one from the Crystallography Open Database"}, "values": {"filled_shells": {"Ba 5p": {"electrons_per_atom": 5.9, "centre_eV": -13.82, "lower_mark_eV": -14.0, "upper_mark_eV": -12.5}, "Nb 4d": {"electrons_per_atom": 3.3, "centre_eV": -3.98, "lower_mark_eV": -7.7, "upper_mark_eV": -0.6}, "O 2p": {"electrons_per_atom": 4.9, "centre_eV": -5.82, "lower_mark_eV": -7.6, "upper_mark_eV": -4.2}}, "states_at_the_fermi_level_per_eV_per_atom": 0.14, "mean_states_per_eV_per_atom_in_ranges_from_the_fermi_level": {"−1.5 to 0 eV": 0.2, "−0.3 to 0 eV": 0.15, "0 to 0.3 eV": 0.16, "0 to 1.5 eV": 0.44}, "shares_at_the_fermi_level_percent": {"Nb 4d": 84, "O 2p": 11, "Ba 5d": 2, "the rest": 3}, "states_at_the_fermi_level_per_eV_per_atom_of_its_element": {"Ba 5d": 0.02, "Nb 4d": 0.39, "O 2p": 0.028}}, "ground_state": {"method": "r²SCAN", "program": "our DFT code", "energy_above_hull_meV_per_atom": 0, "magnetic_order": "none"}, "notes_on_the_results": {"notes": ["Within 1.5 eV of the Fermi level the density of states, per eV and atom and averaged over about 0.1 eV, is highest (0.69) at +1.10 eV. Within 1.5 eV of the Fermi level it is lowest (0.10) at −1.35 eV."]}, "run_times": {"this_property": ["Our DFT code, r²SCAN single point with density of states, 2 runs (16 atoms, 243 k-points, 1,536-point k-mesh for the density of states): 26 to 35 s each on 16 vCPUs.", "Of these, the runs added for the analysis of the shells used 6.9 vCPU-minutes.", "Of these, the runs added for the analysis of the Fermi level used 9.3 vCPU-minutes."]}}